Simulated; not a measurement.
{"fragment": "HI", "formula": "HI", "face": "Pt(111)", "about": "Part of a network of reactions for the thermal atomic layer deposition of Pt on itself. The slab was cut from the crystal at rev-vdW-DF2's lattice (a = 3.954 Å), and is 6.8 Å thick, with its lowest 50% of atoms held. In rev-vdW-DF2's tests of this slab with Cl, CO and an adatom, a finer k-mesh than the energies' moved an energy of adsorption by up to 0.02 eV (1.5%), a wider cell (where the site was the same) by 0.03 eV (1.7%), and more held layers by 0.04 eV (2.7%), where the percentages are of those energies' mean size.", "method": "Plane-wave PAW DFT. rev-vdW-DF2 made the structures and vibrations, from starts that learned potentials proposed, and r²SCAN+rVV10, optB88-vdW and RPBE are single points on those structures. optB88-vdW is close kin to rev-vdW-DF2, so their agreement shows little, and RPBE has no dispersion, so it binds large fragments too weakly. A star marks what is adsorbed. Each fragment is alone in its cell on a clean face, where a film that grows is crowded and rough. Energies are electronic, with no zero-point energy unless they say so. The slab is Pt76, with its lowest 38 atoms held, in a cell of 1.29 nm² by 22.5 Å, with a dipole correction. Its k-mesh is 2×2 shifted for structures and 3×3 shifted for energies, which are extrapolated from a Gaussian smearing of 0.2 eV. Each energy had a search for lower electronic states. rev-vdW-DF2's also tested for a magnet, and the other methods have spin only where it found one. Free molecules and solids were relaxed in rev-vdW-DF2 too, in cells and meshes of their own, and each method has one cutoff for them and the slab. Atoms count as bonded within 1.22 times the sum of their covalent radii plus 0.1 Å, and hollows of different stacking aren't told apart. Wavenumbers are with the slab held still, so by the reduced mass the stretch of a bond to one of its atoms is too low, by up to about half where that atom is much the lighter.", "search": "The learned potential PET-MAD relaxed 32 starts, which were made by docking it at random sites. Another learned potential relaxed 48 more starts. DFT relaxed 4 of the proposed structures.", "known_errors": ["Against 9 binding energies of H, O and small molecules on Ru, Rh and Ir, derived from measurements, the mean absolute error was 0.33 eV (29% of the mean size) in rev-vdW-DF2, 0.49 (43%) in r²SCAN+rVV10, 0.33 (29%) in optB88-vdW and 0.29 (25%) in RPBE. In rev-vdW-DF2, all of them were too strong. RPBE's error is mostly that of NH₃ and two alkanes, which it binds too weakly or not at all. In rev-vdW-DF2, 7 differences between them of over 0.2 eV (0.61 on average) were 25% off, and 100% had the right sign. So rev-vdW-DF2 missed our pass mark (0.2 eV and 25%, with differences under 50% off and 85% right in sign). Trends between faces are barely tested. No measured case had a halogen, a precursor or a large ligand, or was on Mo or a compound.", "A random 75 early fragments were searched again, about three times as hard and from another seed. In rev-vdW-DF2 that found a state over 0.1 eV lower (3% of a mean formation energy) in 6 of them, by at most 0.8 eV. The larger ones among them had had about 50 to 65 starts on PET-MAD, where later ones have 112."], "first_starts_that_became_something_else_on_PET-MAD": {"H* + I*": 32}, "adsorption_energy_eV": {"reaction": "HI(g) → HI*", "rev-vdW-DF2": -0.72, "r²SCAN+rVV10": -0.88, "optB88-vdW": -0.72, "RPBE": -0.09, "range": "0.79 eV, 131% of their mean size (0.16 eV without RPBE)", "signs": "agree"}, "desorption": {"about": "Whole, by detailed balance with an ideal gas, assuming that every collision sticks with no barrier, on 15 sites a nm². It may react sooner. The adsorbate's atoms vibrate harmonically on a rigid slab, with imaginary modes and those under 50 cm⁻¹ raised to that, which understates the entropy of what is loosely bound.", "°C": [200, 300, 400], "rev-vdW-DF2_zero_point_change_on_adsorbing_eV": 0.03, "free_energy_of_adsorption_at_10_Pa_eV": {"rev-vdW-DF2": [0.32, 0.53, 0.74], "r²SCAN+rVV10": [0.17, 0.37, 0.58], "optB88-vdW": [0.32, 0.53, 0.74]}, "log10_rate_constant_per_s": {"rev-vdW-DF2": [7.3, 8.5, 9.3], "r²SCAN+rVV10": [5.6, 7.1, 8.1], "optB88-vdW": [7.3, 8.5, 9.3], "range": [1.7, 1.4, 1.2]}, "unbound_at_this_structure_or_too_weakly_bound_for_a_rate_in": ["RPBE"]}, "in_rev-vdW-DF2": {"bonded": "I to 1 Pt", "bonds_to_the_slab_Å": {"I1–Pt(s)": [2.67]}, "own_bonds_Å": {"I1–H2": 1.65}, "bader_charge_e": 0.31, "bader_charges_e": {"I1": 0.34, "H2": -0.03}, "work_function_eV": {"clean": 5.95, "with_it": 5.24}, "d_band_centre_of_the_bonded_atoms_when_clean_eV": -2.18, "largest_move_of_a_slab_atom_Å": 0.08, "wavenumbers_cm-1": "16 23 82 93 355 2084", "structure_Å": "I1 0.00 0.00 2.75; H2 -1.20 -1.10 2.99; Pt(s) -0.05 -0.06 0.08"}, "doubts": ["Some of these results are doubtful; see the notes after them."], "notes_on_the_results": {"doubts": ["In DFT 3 of its 4 starts didn't stay whole, and the lowest of those became H* + I*, so this minimum may be a high and short-lived one, whose energy is no guide to how strongly the face binds it."]}, "run_times": ["a search for a fragment's poses with the learned potential PET-MAD (78 atoms): 138 s on 16 vCPUs (Intel Xeon).", "relaxations with a learned potential, and not DFT (78 atoms): 9 s on one shared H100.", "rev-vdW-DF2 relaxation of a slab, 5 runs (76 to 78 atoms): 85 to 278 s each on 16 vCPUs (AMD EPYC, Intel Xeon).", "rev-vdW-DF2 single point on a slab, with a search for lower electronic states, 3 runs (76 to 78 atoms): 46 to 1,099 s each on 16 vCPUs (AMD EPYC, Intel Xeon).", "r²SCAN+rVV10 single point on a slab, with a search for lower electronic states, 2 runs (76 to 78 atoms): 208 to 454 s each on 16 vCPUs (AMD EPYC, Intel Xeon).", "optB88-vdW single point on a slab, with a search for lower electronic states, 2 runs (76 to 78 atoms): 71 to 77 s each on 16 vCPUs (AMD EPYC).", "RPBE single point on a slab, with a search for lower electronic states, 2 runs (76 to 78 atoms): 65 to 78 s each on 16 vCPUs (AMD EPYC).", "rev-vdW-DF2 force constants of an adsorbate by finite differences in the DFT code (78 atoms): 295 s on 16 vCPUs (AMD EPYC)."]}